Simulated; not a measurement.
{"formula": "LuBi3O6", "space_group": "R-3", "property": "elastic stiffness", "method": {"name": "r²SCAN, from the stresses under strains of about 1% with the atoms relaxed, at 0 K", "program": "dft", "known_error": "In our tests of r²SCAN on semiconductors and insulators without moments, the bulk modulus was typically 6% from the measured one (167 crystals), and the shear modulus 4%, mostly too high (57)."}, "notes": ["The constants are the independent ones, in Voigt's notation, with x along a and y in the plane of a and b.", "The first three moduli are a polycrystal's, as Hill's means of Reuss's and Voigt's bounds, and they give the sound speeds and the Debye temperature. The hydrostatic bulk modulus is a single crystal's, in the limit of zero pressure. The minimum conductivity is Cahill's estimate of what vibrations alone would carry in the same solid fully disordered, at high temperature, and isn't the crystal's.", "An elastically stable crystal can still have unstable vibrations.", "The values leave out spin–orbit coupling.", "The remaining notes are on the crystal's structure and ground state.", "With spin–orbit coupling a gap in r²SCAN is usually too narrow, so it needn't be nearer the real one than the gap without."], "structure": {"cell": {"a": 10.336, "c": 10.951}, "sites": [["Lu", "3a", 0, 0, 0], ["Lu", "3b", 0, 0, 0.5], ["Bi", "18f", 0.0494, 0.257, 0.2058], ["O", "18f", 0.021, 0.1737, 0.869], ["O", "18f", 0.0526, 0.202, 0.3921]], "relaxed_in": "r²SCAN", "starting_structure": "a calculated one from the Materials Project"}, "values": {"bulk_modulus_GPa": 60.4, "shear_modulus_GPa": 34.7, "young_modulus_GPa": 87.3, "poisson_ratio": 0.26, "elastically_stable": true, "elastic_constants_GPa": {"C11": 104, "C12": 26.6, "C13": 44.2, "C33": 107, "C44": 35.0, "C14": -0.4, "C15": -4.8}, "density_g_per_cm3": 8.83, "hydrostatic_bulk_modulus_GPa": 60.1, "bulk_modulus_bounds_GPa": [60.1, 60.6], "shear_modulus_bounds_GPa": [34.2, 35.1], "universal_anisotropy_index": 0.15, "bulk_over_shear_modulus": 1.74, "young_moduli_along_x_y_z_GPa": [84.4, 84.4, 77.3], "linear_compressibilities_along_x_y_z_per_TPa": [6.22, 6.22, 4.2], "longitudinal_sound_speed_km_per_s": 3.47, "transverse_sound_speed_km_per_s": 1.98, "mean_sound_speed_km_per_s": 2.2, "debye_temperature_K": 255, "minimum_lattice_thermal_conductivity_W_per_m_K": 0.63}, "ground_state": {"method": "r²SCAN", "program": "dft", "energy_above_hull_meV_per_atom": 67, "magnetic_order": "none"}, "notes_on_the_results": {"notes": ["The remaining notes are on the crystal's structure and ground state.", "Without spin–orbit coupling, a wide gap in r²SCAN of an oxide of Bi is typically within about 10% of the measured edge of absorption."]}, "run_times": {"this_property": ["r²SCAN relaxation in a fixed cell for the elastic constants (20 atoms, 54 k-points, 6 steps): 86 s on 4 vCPUs (Intel Xeon 6975P-C).", "r²SCAN relaxation in a fixed cell for the elastic constants, 3 runs (20 atoms, 54 k-points, 6 steps): 20 to 60 s each on 16 vCPUs (AMD EPYC), summing to 2.1 min.", "r²SCAN relaxation in a fixed cell for the elastic constants (20 atoms, 54 k-points, 4 steps): 3 s on one H100 GPU.", "Together these used 40 vCPU-minutes and 3 s of an H100."]}}